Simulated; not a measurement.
{"formula": "Li3N", "space_group": "P6/mmm", "property": "infrared spectrum", "method": {"name": "r²SCAN, from the harmonic vibrations at Γ and the Born charges", "program": "dft", "known_error": "In our tests of r²SCAN on 200 measured infrared and Raman lines of 41 crystals, half of the frequencies were within 1.6% and nine in ten within 7%, soft ones worst, but no intensity was compared with a measurement."}, "notes": ["The lines are at their harmonic, transverse frequencies, and a negative one is imaginary. Stability away from Γ wasn't calculated. Intensities are areas, averaged over directions and for a mole of the formula as it's written. A relative one has the largest as 100, and is null where symmetry forbids the line. Brackets give the direction of the field that is absorbed. Only the main shares of the kinetic energy are given.", "The remaining notes are on the crystal's structure and ground state.", "The gap in r²SCAN is typically 20 to 30% too narrow, by our tests."], "caution": "Some of these results are doubtful; see the notes after them.", "values": {"infrared_active_lines": 4, "strongest_line_cm-1": 432, "its_intensity_km_per_mol": 1235, "total_intensity_km_per_mol": 2163, "highest_polar_longitudinal_frequency_cm-1": 745, "lines": [{"frequency_cm-1": -31, "symmetry": "B1g", "relative_intensity": null, "raman_active": false, "kinetic_energy": "Li 100%"}, {"frequency_cm-1": 326, "symmetry": "E1u (⊥ c)", "relative_intensity": 39, "raman_active": false, "kinetic_energy": "Li 83%, N 17%"}, {"frequency_cm-1": 432, "symmetry": "E1u (⊥ c)", "relative_intensity": 100, "raman_active": false, "kinetic_energy": "Li 57%, N 43%", "motion": "stretches Li–N"}, {"frequency_cm-1": 505, "symmetry": "A2u (∥ c)", "relative_intensity": 7, "raman_active": false, "kinetic_energy": "Li 71%, N 29%"}, {"frequency_cm-1": 630, "symmetry": "E2g", "relative_intensity": null, "raman_active": true, "kinetic_energy": "Li 100%"}, {"frequency_cm-1": 681, "symmetry": "A2u (∥ c)", "relative_intensity": 29, "raman_active": false, "kinetic_energy": "Li 69%, N 31%", "motion": "stretches Li–N"}]}, "structure": {"cell": {"a": 3.61, "c": 3.856}, "sites": [["Li", "1a", 0, 0, 0], ["Li", "2d", "1/3", "2/3", 0.5], ["N", "1b", 0, 0, 0.5]], "relaxed_in": "r²SCAN", "starting_structure": "a measured one from the Crystallography Open Database"}, "ground_state": {"method": "r²SCAN", "program": "dft", "energy_above_hull_meV_per_atom": 0, "magnetic_order": "none"}, "notes_on_the_results": {"notes": ["By symmetry, the optical modes are E2g, seen in Raman spectra alone; 2A2u + 2E1u, seen in infrared spectra alone; and B1g, seen in neither.", "Only a few kinds of bond are examined in naming a mode's motion, so it may also stretch others. The measured lines, matched by symmetry and order, are from Tapia-Ruiz et al. (PMC7479578).", "The Born charges, as means over directions and each element's atoms, are 0.81 for Li and −2.43 for N. A line's dipole needn't follow from the mean Born charges, since their principal values run from 0.41 to 1.07 for Li and from −2.71 to −1.88 for N.", "The lowest vibration at Γ, at 31i cm⁻¹, is too near zero to tell whether the crystal would distort."]}, "run_times": {"this_property": ["r²SCAN DFPT Γ-point phonons, permittivity and Born charges with their ground state (4 atoms, 448 k-points, further k-points of its own for the field's response): 12 s on 4 vCPUs (AMD EPYC)."]}}